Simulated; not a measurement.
{"formula": "Ti2Mn4Zn3C3", "space_group": "C2/c", "property": "relaxed structure and formation energy", "method": {"name": "r²SCAN", "program": "dft", "known_error": "On magnetic metals in our tests, it missed measured formation enthalpies by 0.08 eV per atom and volumes by 2% on average. Its competing phases and elements may have used any of our builds. Put on one zero, their energies agreed within 0.13 meV per atom in nine of ten, but about one magnetic run in fifty ended in another state."}, "notes": ["A learned potential took the relaxation's first steps, and DFT finished it. No distortion of lower symmetry was looked for, except any that an order of spins or orbitals brings, so the crystal may be unstable against one.", "The hull is built from a list of measured and predicted phases of these elements, in the same method. Most of those were relaxed by a learned potential and then loosely by DFT, which in a few left the potential's cell as it was.", "In our tests the cohesive energies of 22 transition metals missed by 0.4 eV per atom on average, and a compound carries its elements' errors in proportion.", "The states at the Fermi level are averaged over about 0.1 eV.", "A label such as Mn1 counts that element's sites, in the structure's order.", "Our list of phases has no other structure of this formula, so none was compared.", "r²SCAN can give a metal moments that are too large, or that the real one lacks, and can choose the wrong order."], "caution": "Some of these results are doubtful; see the notes after them.", "structure": {"cell": {"a": 8.873, "b": 5.068, "c": 13.166, "beta": 103.16}, "sites": [["Ti", "8f", 0.0498, 0.0828, 0.9021], ["Mn", "8f", 0.1118, 0.4164, 0.0826], ["Mn", "8f", 0.2223, 0.4171, 0.4174], ["Zn", "4e", 0, 0.468, 0.25], ["Zn", "8f", 0.2239, 0.139, 0.2503], ["C", "4c", 0.25, 0.25, 0], ["C", "8f", 0.0821, 0.2466, 0.5]], "relaxed_in": "r²SCAN", "before_relaxation": {"source": "a calculated one from the Open Quantum Materials Database", "space_group": "C2/c", "cell": {"a": 8.699, "b": 5.033, "c": 12.816, "beta": 103.29}, "sites": [["Ti", "8f", 0.0475, 0.0836, 0.8938], ["Mn", "8f", 0.1076, 0.4111, 0.0743], ["Mn", "8f", 0.2285, 0.4178, 0.4257], ["Zn", "4e", 0, 0.4348, 0.25], ["Zn", "8f", 0.2399, 0.1547, 0.2497], ["C", "4c", 0.25, 0.25, 0], ["C", "8f", 0.0847, 0.2544, 0.4997]]}}, "values": {"formation_energy_eV_per_atom": -0.294, "energy_above_hull_meV_per_atom": 108, "cohesive_energy_eV_per_atom": 4.42, "band_gap_eV": 0.0, "states_at_fermi_level_per_eV_per_atom": 0.33, "unenhanced_sommerfeld_coefficient_mJ_per_K2_per_mol_of_atoms": 0.77, "density_g_per_cm3": 6.31, "volume_Å3_per_atom": 12.01, "magnetic_order": "antiferromagnetic", "kind_of_order_is_decided_in_this_method": false, "net_moment_μB_per_formula_unit": 0.0, "dimensions_of_bonding": 3, "is_polar": false, "nearest_neighbours_Å": {"Mn–C": 1.99, "Ti–C": 2.09, "Zn–Zn": 2.58}, "neighbours": {"Ti": "3 C (1 at 2.09, 1 at 2.10 and 1 at 2.12 Å), 8 Mn (2 at 2.87, 4 at 2.94 and 2 at 2.96 Å), 3 Zn (1 at 2.99, 1 at 3.00 and 1 at 3.01 Å) and 1 Ti at 3.03 Å", "Mn1 and Mn2": "3 C at 1.99 to 2.02 Å, 3 Zn at 2.60 to 2.63 Å, 5 Mn at 2.71 to 2.96 Å and 4 Ti at 2.87 to 2.96 Å", "Zn1 and Zn2": "4 Zn at 2.58 to 2.60 Å, 4 Mn at 2.60 to 2.63 Å and 2 Ti at 2.99 to 3.01 Å", "C1 and C2": "4 Mn at 1.99 to 2.02 Å and 2 Ti at 2.09 to 2.12 Å [CMn₄Ti₂ octahedron, angles 85 to 95°]"}, "lowest_mixture_of_other_formulas": [{"formula": "Mn3ZnC", "space_group": "Pm-3m", "share_of_atoms": 0.417, "formation_energy_eV_per_atom": -0.117, "structure_is_from": "the Materials Project"}, {"formula": "TiC", "space_group": "Fm-3m", "share_of_atoms": 0.333, "formation_energy_eV_per_atom": -0.98, "structure_is_from": "the Materials Project"}, {"formula": "MnZn2", "space_group": "P6_3/mmc", "share_of_atoms": 0.25, "formation_energy_eV_per_atom": -0.105, "structure_is_by_analogy": true}], "energy_above_that_mixture_meV_per_atom": 108}, "notes_on_the_results": {"notes": ["Through its 3 C, Ti shares edges with 1 Ti and 2 Mn, and corners with 1 Ti (Ti–C–Ti 180°) and 8 Mn. Through its 3 C, each Mn shares edges with 1 Ti and 2 Mn, and corners with 4 Ti and 5 Mn (Mn–C–Mn 94 to 180°). That count leaves out Zn.", "The formation energy is relative to ω-Ti (lower in r²SCAN than its usual form), antiferromagnetic δ-Mn (lower in r²SCAN than its usual form), hcp Zn and graphite.", "The magnetic order is undecided, since the lowest states are too close to rank with confidence."]}, "run_times": {"relaxation_and_ground_state": ["The learned potential PET-OMat, first guess at the structure, which DFT may not use (24 atoms): 6 s on 4 vCPUs (AMD EPYC).", "r²SCAN single point (24 atoms, 36 k-points, spin-polarised): 50 s on 4 vCPUs (Intel Xeon).", "r²SCAN single point, 28 runs: from 10 s (24 atoms, 120 k-points, spin-polarised, light settings) to 2.8 min (48 atoms, 150 k-points, spin-polarised) on 16 vCPUs, summing to 26 min.", "r²SCAN relaxation, 6 runs: from 17 s (24 atoms, 144 k-points, 6 steps) to 2.8 min (24 atoms, 144 k-points, spin-polarised, 7 steps) on 16 vCPUs, summing to 8.6 min.", "r²SCAN single point with band energies (24 atoms, 300 k-points, bands at 234 k-points, spin-polarised): 1.8 min on 16 vCPUs (AMD EPYC).", "Together these used 9.8 vCPU-hours."]}}